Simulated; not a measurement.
{"formula": "Ba3YB9O18", "space_group": "P6_3/m", "property": "band gap", "method": {"name": "HSE06, without phonons or spin–orbit coupling, but for the values that name the coupling", "program": "dft"}, "structure": {"cell": {"a": 7.215, "c": 16.859}, "sites": [["Ba", "2a", 0, 0, 0.25], ["Ba", "4f", "1/3", "2/3", 0.1303], ["Y", "2b", 0, 0, 0], ["B", "6h", 0.4951, 0.1165, 0.25], ["B", "12i", 0.1647, 0.4495, 0.5824], ["O", "6h", 0.0814, 0.4143, 0.25], ["O", "6h", 0.458, 0.2905, 0.25], ["O", "12i", 0.0042, 0.2495, 0.5828], ["O", "12i", 0.1234, 0.62, 0.5816]], "relaxed_in": "r²SCAN", "starting_structure": "a measured one from the Crystallography Open Database"}, "values": {"band_gap_eV": 7.09, "gap_type": "indirect", "valence_top_at": "H", "conduction_bottom_at": "Γ", "least_direct_gap_eV": 7.41, "least_direct_gap_at": "Γ", "band_gap_with_spin_orbit_eV": 7.08}, "ground_state": {"method": "r²SCAN", "program": "dft", "energy_above_hull_meV_per_atom": 8, "band_gap_eV": 5.99, "magnetic_order": "none"}, "notes_on_the_results": {"notes": ["The gap with spin–orbit coupling is HSE06's, less the 0.01 eV that the coupling takes from the gap in r²SCAN on this structure."], "on_the_method": {"known_error": "In our tests on 19 crystals other than halides to which it gave over 6 eV, HSE06 missed the measured gap, mostly an edge of absorption, by 0.65 eV on average, and was usually too narrow."}}, "run_times": {"this_property": ["HSE06 single point with band energies (62 atoms, 18 k-points, bands at 2 k-points): 51 s on 32 vCPUs (AMD EPYC).", "r²SCAN+SOC single point with band energies (62 atoms, 32 k-points, with a search for the band edges over many further k-points): 62 s on 16 vCPUs (AMD EPYC).", "Together these used 44 vCPU-minutes.", "Of these, the runs added for a study of the band edges with spin–orbit coupling (methods run: r²SCAN+SOC) used 17 vCPU-minutes.", "A calculation may also rest on runs that weren't added for it."]}}